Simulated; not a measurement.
{"property": "adsorption energy beyond DFT", "adsorbate": "SiCl4", "adsorbate_name": "silicon tetrachloride", "adsorbate_formula": "Cl4Si", "surface": "TiN(111), with a full layer of O in the places of the next N, and H on one O in three", "series": ["Adsorption of the chlorosilanes on TiN(111), with a full layer of O in the places of the next N, and H on one O in three, changing the number of Cl", "Adsorption of the methylchlorosilanes on TiN(111), with a full layer of O in the places of the next N, and H on one O in three, changing the number of Cl", "Adsorption of the compounds SiX4 on TiN(111), with a full layer of O in the places of the next N, and H on one O in three, changing the ligands", "Adsorption of the compounds MCl4 on TiN(111), with a full layer of O in the places of the next N, and H on one O in three, changing the central atom M", "Adsorption of SiCl4 on the metals, nitrides and oxides that meet in selective deposition, changing the surface", "Adsorption of SiCl4 on TiN(111), changing how the surface is ended"], "definition": "The energy of the slab with one adsorbate, less those of the relaxed clean slab and the free adsorbate, so that a negative one means binding. It has no zero-point, thermal or spin–orbit term.", "slab": "The slab was cut from the bulk crystal, with 7 atomic layers, of which 4 are Ti. The lowest 3 are held at the bulk's places. A held layer of O covers its back. Its cell has 48 Ti, 36 N, 24 O and 4 H, and one adsorbate on one side, which is 1.08 per nm².", "structures": "A value beyond DFT is from single points on r²SCAN+rVV10's lattice and structures, and not at its own minimum. The structure with the adsorbate is the lowest found in which it stays whole, from poses that learned potentials proposed. No atom of it is within bonding distance of the surface, and it has no ordinary hydrogen bond.", "methods": {"RPA": "Exact exchange and the RPA's correlation on PBEsol's orbitals, with PAW, cutoffs of 570 eV for the orbitals and 200 eV for the response, and the DFT code's own corrections for that cutoff and for the mesh. It takes the whole slab, without spin, in a cell 28 Å high, with a shifted 2×2 mesh, and the free adsorbate in a box. The slab has Fermi–Dirac smearing of 0.1 eV.", "the functionals": "Plane-wave PAW DFT, with a dipole correction and Gaussian smearing of 0.2 eV, extrapolated to none. r²SCAN+rVV10 relaxed the slabs at a cutoff of 570 eV with a shifted 2×2 mesh, and their energies are single points with a shifted 3×3 mesh. rev-vdW-DF2 and vdW-DF2 each relaxed the lowest structure and its references again, with no search of its own (so a looser form may be lower in it) and with the slab scaled to its own lattice, at 510 eV (570 for vdW-DF2). The free adsorbate is in a box, at Γ with 0.01 eV of smearing. The DFT code's cutoffs are the middle of a smooth edge, and its single points have its search for lower electronic states. The slab's runs have no spin."}, "known_errors": {"beyond DFT": "This sort of face and adsorbate is unchecked against measurements. In tests of convergence alone, a finer mesh or a higher response cutoff moved the RPA by 0.01 eV (1%) on average.", "the functionals": "This sort of face wasn't checked against measurements. On others r²SCAN+rVV10 mostly bound small adsorbates too strongly, with mean errors of 23% for atoms, radicals and CO on bare metals, 31% for other molecules there and 41% on bare conducting compounds. Against the RPA on its own structures, on Cu, Ru, Mo and TiN, r²SCAN+rVV10 bound molecules more strongly by 0.42 eV on average (44%, in 38 cases), and atoms and radicals by 0.45 eV (12%, in 17). rev-vdW-DF2 did so by 21% and 13%. In 70 random cases, two searches that were at least as thorough as this one differed by over 0.05 eV in five (by up to 1.2 eV, or about 50%), and in a sixth only one of them found a minimum with the molecule whole. So a lower structure is missed in a few per cent or more. In 25 cases, 1.3 to 2 times the area moved the energy by 0.02 eV on average (1%), and 0.19 at most. On ten metallic faces two more held layers moved CO's and O's energies by 0.06 eV on average (2%), and by 0.13 at most."}, "notes": ["The full, ordered layer is an idealised ending."], "adsorption_energy_eV": {"RPA": -0.44, "r²SCAN+rVV10": -0.52, "rev-vdW-DF2": -0.46, "vdW-DF2": -0.49}, "agreement": "All the methods agree on the sign.", "structure": {"about": "In Å, from the slab's nearest atom, with z along the outward normal.", "cell_ang": [[10.347, 0.0, 0.0], [-5.174, 8.961, 0.0], [0.0, 0.0, 31.0]], "adsorbate": ["Si -2.57 -1.46 2.51", "Cl -3.85 -2.88 1.84", "Cl -3.15 0.36 1.84", "Cl -2.57 -1.46 4.53", "Cl -0.70 -1.87 1.85"], "nearest_atoms_of_the_slab": ["H 0.00 0.00 0.00", "H -5.13 0.01 0.00", "H -2.58 -4.44 0.00", "O -2.56 1.52 -1.08", "O -5.16 -2.96 -1.08", "O 0.02 -2.96 -1.08", "O -5.15 0.02 -0.96", "O 0.02 0.02 -0.96", "O -2.56 -4.45 -0.96", "O -2.56 -1.47 -1.07"]}, "run_times": ["the RPA on PBEsol's orbitals, in the DFT code, 2 runs (112 to 117 atoms): 222 to 230 s each on one H200.", "the RPA on PBEsol's orbitals, for the free adsorbate, in the DFT code (5 atoms): 21 s on one H100."]}